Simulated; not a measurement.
{"property": "binding energies and charge levels of a defect pair", "host": "rutile TiO₂", "formula": "TiO2", "space_group": "P4_2/mnm", "defect": "F on a site of O next to F on a site of O", "symbol": "F_O–F_O", "method": "The defects' values and the gaps are calculated by DFT, and not measured. The main ones are the hybrid HSE06's, with r²SCAN's beside them where those were obtained. The program is the DFT code, a plane-wave PAW code, at 420 eV, with one mean-value k-point in each supercell. In every functional the cell is held at r²SCAN's lattice, and the host's sites and the distances between them are r²SCAN's. At each charge r²SCAN relaxed many starts in the small cell (sites, bonds made or broken, spins and random moves), and the best of those in the main cell. HSE06 then relaxed the best few at the charges that might be stable, with further starts where a carrier might settle on one atom. Charged cells have Kumagai and Oba's correction (Phys. Rev. B 89, 195205), by our own code, with the static permittivity. Band edges are the perfect crystal's in the same functional, a hybrid's from a coarse mesh plus r²SCAN's change to a fine one, and they aren't shifted to the measured gap. As a check of the size, r²SCAN's lowest structures were relaxed again in the large cell. There is no spin–orbit coupling, dispersion term or vibrational energy. Each run's spin is collinear and fixed. Open shells with no net spin were tried only on dangling bonds in a covalent crystal, or where some moments had turned over by themselves. Holes on separate anions were mostly tried only with parallel spins, so their net spin is undecided.", "known_error": "Against 60 measured levels of pairs, most of them in Si and none a deep one in an oxide, this method's HSE06 missed by 0.09 eV on average and by at most 0.42, so close levels or spins may be in the wrong order, and 14 of the 60 came out metastable or at or beyond a band's edge. Against 18 measured binding energies HSE06 missed by 0.21 eV on average and by at most 0.74, nearly always binding too strongly. Other functionals' values weren't checked against measurements. Levels in wide-gap oxides and nitrides are probably less sure, since they move with the share of exact exchange. The large cell moved about 95% of r²SCAN's levels and bindings by 0.09 eV or less, though it tends to move a layered host's further. Searching 61 defects again, with three times the random moves, found a lower state in HSE06 for 5 of them, by 0.2 to 0.5 eV, and at 7 of 183 stable charges.", "definitions": "The two parts are nearest neighbours of their kinds of site, and an interstitial lies beside its partner or on an atom beside it. A binding energy is the separate parts' energy less the pair's, so it's positive where they attract. At a fixed charge the parts share it in the cheapest way that their counted states allow, which may leave a hole (h⁺) or an electron (e⁻) to the crystal. At a given Fermi level each has its own stable charge, and electrons come and go at that level. A neutral defect is the lowest of its neutral state and its charged ones with their carriers given to the crystal, at the band's edge or self-trapped. Each charge has the lowest sites, shape and spin that were found for it, so a level may join states on unlike sites. Levels are thermodynamic. Stable charges, structures and unlabelled values are HSE06's. A level at or just beyond an edge is of a localised state, and may lie inside the real gap, above all where HSE06's is too narrow. Another functional's values are for the same charges, from its own valence band, and may lie outside its own gap. They're left out where no such state was obtained in it, or its lowest isn't counted. A state isn't counted if a carrier has over 30% of its weight spread on the far half of the atoms, so shallow, hydrogen-like levels are missing, and such a donor or acceptor shows as charged across the gap. Nor is one in which the host breaks down at an extreme charge, by joining its anions with more holes than the parts bring or by further atoms leaving their sites, though most that have a milder charge's shape do count, as do most pairs with v_O at +2. Such states weren't searched in full. A state's energy is its cell's less the perfect cell's, with its electrons exchanged at the valence band's top and no reservoir for its atoms. Its nearest atoms are in Å from its middle. An atom's moment is the spin in its share of the cell, which can be a neighbour's dangling bond's. A small v is a vacancy.", "notes_with_values_in_HSE06_unless_they_name_another_method": ["Some of these results are doubtful; see the notes after them."], "band_gap_eV": {"HSE06": 3.38, "r2SCAN": 2.22}, "binding_energies": {"at_fixed_charge": [{"reaction": "F_O(+1) + F_O(+1) → F_O–F_O(+2)", "binding_eV": {"HSE06": 0.07, "r2SCAN": 0.05, "r2SCAN_in_the_large_cell": -0.02}}, {"reaction": "F_O(0) + F_O(0) → F_O–F_O(0)", "binding_eV": {"HSE06": 0.03}}], "by_fermi_level_in_HSE06": [{"fermi_level": "the host's own trapped hole's", "reaction": "F_O(+1) + F_O(+1) → F_O–F_O(+2)", "binding_eV": {"HSE06": 0.07}}, {"fermi_level": "mid-gap", "reaction": "F_O(+1) + F_O(+1) → F_O–F_O(+2)", "binding_eV": {"HSE06": 0.07}}, {"fermi_level": "the host's own trapped electron's", "reaction": "F_O(0) + F_O(0) → F_O–F_O(0)", "binding_eV": {"HSE06": 0.03}}], "between_neutral_defects_in_HSE06": {"binding_eV": {"HSE06": 0.03}, "with_their_carriers_in_the_crystal": []}, "further_apart_in_r2SCAN": {"charge": 2, "about": "Some pairings beyond nearest neighbours, on the nearest pair's kinds of site, each relaxed once at its spin, with no search. A negative energy means that it's bound more strongly.", "pairings": [{"sites_apart_Å": 3.9, "energy_above_the_nearest_pair_eV": {"r2SCAN": 0.53}}, {"sites_apart_Å": 3.96, "energy_above_the_nearest_pair_eV": {"r2SCAN": 0.61}}, {"sites_apart_Å": 4.45, "energy_above_the_nearest_pair_eV": {"r2SCAN": 0.09}}]}}, "stable_charges_in_HSE06": [2, 0], "charge_transition_levels": [{"transition": "(+2/0)", "above_valence_band_eV": {"HSE06": 3.13}, "below_conduction_band_in_HSE06_eV": 0.26}], "levels_of_metastable_charges_between": [{"transition": "(+2/+1)", "above_valence_band_eV": {"HSE06": 3.15}, "below_conduction_band_in_HSE06_eV": 0.24}, {"transition": "(+1/0)", "above_valence_band_eV": {"HSE06": 3.11}, "below_conduction_band_in_HSE06_eV": 0.28}], "parts_alone": {"F_O": {"stable_charges_in_HSE06": [1, 0], "charge_transition_levels": [{"transition": "(+1/0)", "above_valence_band_eV": {"HSE06": 3.11}, "below_conduction_band_in_HSE06_eV": 0.28}]}}, "states": [{"method": "HSE06", "charge": 2, "stable_for_fermi_levels_eV": [0.0, 3.13], "net_spin_μB": 0, "structure": "One F lies on a 3-fold site of O, with 3 Ti at 2.12 to 2.14 Å and 3 O at 2.53 to 2.75 Å. One F lies on a 3-fold site of O, with 3 Ti at 2.12 to 2.14 Å and 3 O at 2.53 to 2.75 Å. Those two atoms are 3.31 Å apart.", "energy_eV": {"HSE06": -488.533}, "of_which_Kumagai_Oba_correction_eV": -0.019, "nearest_atoms": ["F -1.38 0.91 0.00", "F 1.38 -0.91 0.00", "Ti -2.39 -0.09 1.57", "Ti 2.39 0.10 -1.57", "Ti 2.40 0.09 1.57", "Ti -2.40 -0.09 -1.57", "Ti -0.13 -2.42 0.00", "Ti 0.13 2.42 0.00", "O 3.17 0.88 0.00", "O -3.17 -0.88 0.00"], "next_state_found": {"method": "HSE06", "higher_by_eV": {"HSE06": 0.09}, "net_spin_μB": 0, "structure": "One F lies on a 3-fold site of O, with 3 Ti at 2.12 to 2.14 Å and 3 O at 2.53 to 2.75 Å. One F lies on a 3-fold site of O, with 3 Ti at 2.12 to 2.14 Å and 3 O at 2.54 to 2.75 Å. Those two atoms are 3.31 Å apart."}}, {"method": "HSE06", "charge": 1, "stable_for_fermi_levels_eV": null, "net_spin_μB": 1, "structure": "One F lies on a 3-fold site of O, with 3 Ti at 2.12 to 2.14 Å and 3 O at 2.53 to 2.74 Å. One F lies on a 3-fold site of O, with 3 Ti at 2.12 to 2.14 Å and 4 O at 2.53 to 2.75 Å. Those two atoms are 3.31 Å apart. Its largest moments, in μB, are 0.72 on Ti.", "energy_eV": {"HSE06": -485.386}, "of_which_Kumagai_Oba_correction_eV": -0.004}, {"method": "HSE06", "charge": 0, "stable_for_fermi_levels_eV": [3.13, 3.38], "net_spin_μB": 2, "structure": "One F lies on a 3-fold site of O, with 3 Ti at 2.12 to 2.14 Å and 4 O at 2.53 to 2.75 Å. One F lies on a 3-fold site of O, with 3 Ti at 2.13 to 2.14 Å and 4 O at 2.53 to 2.75 Å. Those two atoms are 3.32 Å apart. Its largest moments, in μB, are 0.72 on Ti and 0.72 on Ti.", "energy_eV": {"HSE06": -482.278}, "of_which_Kumagai_Oba_correction_eV": 0, "nearest_atoms": ["F -1.38 0.91 0.00", "F 1.38 -0.91 0.00", "Ti -2.40 -0.10 -1.57", "Ti 2.40 0.10 -1.57", "Ti -2.40 -0.11 1.57", "Ti 2.40 0.10 1.57", "Ti -0.14 -2.42 0.01", "Ti 0.14 2.42 0.01", "O -3.17 -0.88 0.00", "O 3.17 0.87 0.00", "Ti -2.30 4.59 1.47", "Ti 2.30 -4.59 1.47"], "next_state_found": {"method": "HSE06", "higher_by_eV": {"HSE06": 0.14}, "net_spin_μB": 2, "structure": "One F lies on a 3-fold site of O, with 3 Ti at 2.07 to 2.15 Å and 1 O at 2.54 Å. One F lies on a 3-fold site of O, with 3 Ti at 2.13 to 2.14 Å and 5 O at 2.53 to 2.75 Å. Those two atoms are 3.32 Å apart. Its largest moments, in μB, are 0.76 on Ti and 0.71 on Ti."}}], "search": {"charges_tried": [-2, -1, 0, 1, 2], "r2SCAN_relaxations_in_the_small_cell": 186, "r2SCAN_relaxations_in_the_main_cell": 13, "HSE06_relaxations": 11}, "host_crystal": {"lattice": "relaxed in r²SCAN", "primitive_cell_Å": ["0.0000 0.0000 2.9535", "4.5969 0.0000 0.0000", "0.0000 4.5969 0.0000"], "atoms_Å": ["Ti 0.0000 0.0000 0.0000", "Ti 2.2985 2.2985 1.4767", "O 1.4004 1.4004 0.0000", "O 3.1965 3.1965 0.0000", "O 0.8980 3.6989 1.4767", "O 3.6989 0.8980 1.4767"], "static_permittivity_in_r2SCAN_xx_yy_zz": ["taken as 300, since a polar vibration is very soft", "taken as 300, since a polar vibration is very soft", "taken as 300, since a polar vibration is very soft"], "supercells": {"small": {"atoms": 78, "nearest_image_Å": 9.7}, "main": {"atoms": 144, "nearest_image_Å": 12.8, "matrix": [[3, 0, 2], [-3, 2, 0], [-3, 0, 2]], "k_point": [0.23, -0.23, 0.25]}, "large": {"atoms": 324, "nearest_image_Å": 16.4}}}, "notes_on_the_results": {"notes_with_values_in_HSE06_unless_they_name_another_method": ["This host has a very soft polar vibration, so its defects' energies depend more than most on the cell and the lattice.", "In HSE06 the host traps a hole by itself, 0.20 eV from the band's edge, so a further one that a defect holds no more than 0.05 eV deeper isn't counted.", "In HSE06 the host traps an electron by itself, 0.10 eV from the band's edge, so a further one that a defect holds no more than 0.05 eV deeper isn't counted."]}, "run_times": ["search of many r²SCAN relaxations, four at a time, in the small cell, 7 runs (78 atoms): 395 to 1,003 s each on 16 vCPUs (AMD EPYC).", "r²SCAN relaxation, in the main cell, 17 runs: 44 to 289 s each on 8 vCPUs (AMD EPYC).", "HSE06 band edges, in the primitive cell (6 atoms): 9 s on 32 vCPUs (AMD EPYC).", "r²SCAN band edges, in the primitive cell, 2 runs (6 atoms): 6 to 11 s each on 32 vCPUs (AMD EPYC).", "HSE06 relaxation, in the main cell, 12 runs: 6 to 33 s each on one H100.", "r²SCAN relaxation, in the large cell: 66 s on 32 vCPUs (AMD EPYC).", "r²SCAN relaxation, in the large cell: 7 s on one H100."]}